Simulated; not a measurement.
{"series": "A stack of MoSe₂, MoSe₂ and WSe₂, from the bottom", "what_changes": "the stacking", "about": "These values are gathered from the members' own records, and the series may have further members that aren't given here. A pair of members is compared in the methods that have both. The methods disagree on it if two put it in opposite orders, each by more than any stated margin, and it's otherwise too close to tell if one is within that margin. Signs are counted likewise. A percentage is null where the mean size is within the margin. Agreement between methods doesn't show that they're right.", "quantities": [{"quantity": "the potential's step, in mV", "methods_and_checks": ["Plane-wave PAW DFT in VASP, for free-standing layers with static nuclei, each in its method's own structure. Any values in HSE06 or the RPA are instead single points on the r²SCAN+rVV10 structures. Each layer's type of structure is assumed, and it may never have been made in that form. A stacking's letters are its planes' sites from the bottom, with capitals for the anions and a space between layers. A step is the electrostatic potential in the vacuum above less that below. r²SCAN+rVV10's steps are 10% off measured ones in bilayers and 20% in thicker stacks, for BN and dichalcogenides. It puts MoS₂'s above those of WS₂, MoSe₂ and WSe₂, where the one study of all four puts it lowest. Binding energies and gaps weren't checked against measurements. "], "members": [{"member": "MoSe₂, MoSe₂ and WSe₂, as AbA BaB AbA", "r²SCAN+rVV10": 35.2, "LDA": 44.9, "HSE06-D3(BJ)": 28.0}, {"member": "MoSe₂, MoSe₂ and WSe₂, as AbA BaB AcA", "r²SCAN+rVV10": -12.7, "LDA": -21.8, "HSE06-D3(BJ)": -17.4}, {"member": "MoSe₂, MoSe₂ and WSe₂, as AbA BaB CbC", "r²SCAN+rVV10": 84.2, "LDA": 112.4, "HSE06-D3(BJ)": 74.2}, {"member": "MoSe₂, MoSe₂ and WSe₂, as AbA BcB AbA", "r²SCAN+rVV10": 35.1, "LDA": 43.4, "HSE06-D3(BJ)": 26.8}, {"member": "MoSe₂, MoSe₂ and WSe₂, as AbA BcB CaC", "r²SCAN+rVV10": -62.0, "LDA": -92.0, "HSE06-D3(BJ)": -65.5}, {"member": "MoSe₂, MoSe₂ and WSe₂, as AbA BcB CbC", "r²SCAN+rVV10": -13.9, "LDA": -24.2, "HSE06-D3(BJ)": -19.9}, {"member": "MoSe₂, MoSe₂ and WSe₂, as AbA CaC AbA", "r²SCAN+rVV10": 36.4, "LDA": 47.5, "HSE06-D3(BJ)": 29.7}, {"member": "MoSe₂, MoSe₂ and WSe₂, as AbA CaC AcA", "r²SCAN+rVV10": 84.6, "LDA": 114.2, "HSE06-D3(BJ)": 75.4}, {"member": "MoSe₂, MoSe₂ and WSe₂, as AbA CaC BcB", "r²SCAN+rVV10": 133.2, "LDA": 182.7, "HSE06-D3(BJ)": 121.5}], "agreement": {"margin": 2.0, "all methods": {"on_each_member's_sign": {"agree": 9, "disagree": 0}, "on_each_pair's_order": {"agree": 31, "disagree": 0, "too_close_to_tell": 5}}, "LDA against r²SCAN+rVV10": {"on_each_member's_sign": {"agree": 9, "disagree": 0}, "on_each_pair's_order": {"agree": 31, "disagree": 0, "too_close_to_tell": 5}, "mean_difference": 9.67, "mean_absolute_difference_as_percent_of_the_mean_size": 37.4, "mean_absolute_difference_in_changes_between_members_as_percent_of_their_mean_size": 40.5}, "HSE06-D3(BJ) against r²SCAN+rVV10": {"on_each_member's_sign": {"agree": 9, "disagree": 0}, "on_each_pair's_order": {"agree": 31, "disagree": 0, "too_close_to_tell": 5}, "mean_difference": -7.48, "mean_absolute_difference_as_percent_of_the_mean_size": 13.5, "mean_absolute_difference_in_changes_between_members_as_percent_of_their_mean_size": 4.5}}}, {"quantity": "the binding energy per interface, in meV/Å²"}, {"quantity": "the gap, in eV", "methods_and_checks": ["Plane-wave PAW DFT in VASP, for free-standing layers with static nuclei, each in its method's own structure. Any values in HSE06 or the RPA are instead single points on the r²SCAN+rVV10 structures. Each layer's type of structure is assumed, and it may never have been made in that form. A stacking's letters are its planes' sites from the bottom, with capitals for the anions and a space between layers. A step is the electrostatic potential in the vacuum above less that below. r²SCAN+rVV10's steps are 10% off measured ones in bilayers and 20% in thicker stacks, for BN and dichalcogenides. It puts MoS₂'s above those of WS₂, MoSe₂ and WSe₂, where the one study of all four puts it lowest. Binding energies and gaps weren't checked against measurements. "], "members": [{"member": "MoSe₂, MoSe₂ and WSe₂, as AbA BaB AbA", "r²SCAN+rVV10": 1.198, "LDA": 0.941, "HSE06": 1.61}, {"member": "MoSe₂, MoSe₂ and WSe₂, as AbA BaB AcA", "r²SCAN+rVV10": 1.188, "LDA": 0.935, "HSE06": 1.601}, {"member": "MoSe₂, MoSe₂ and WSe₂, as AbA BaB CbC", "r²SCAN+rVV10": 1.216, "LDA": 0.961, "HSE06": 1.63}, {"member": "MoSe₂, MoSe₂ and WSe₂, as AbA BcB AbA", "r²SCAN+rVV10": 1.221, "LDA": 0.968, "HSE06": 1.606}, {"member": "MoSe₂, MoSe₂ and WSe₂, as AbA BcB CaC", "r²SCAN+rVV10": 1.187, "LDA": 0.941, "HSE06": 1.572}, {"member": "MoSe₂, MoSe₂ and WSe₂, as AbA BcB CbC", "r²SCAN+rVV10": 1.204, "LDA": 0.949, "HSE06": 1.595}, {"member": "MoSe₂, MoSe₂ and WSe₂, as AbA CaC AbA", "r²SCAN+rVV10": 1.216, "LDA": 0.968, "HSE06": 1.609}, {"member": "MoSe₂, MoSe₂ and WSe₂, as AbA CaC AcA", "r²SCAN+rVV10": 1.221, "LDA": 0.962, "HSE06": 1.626}, {"member": "MoSe₂, MoSe₂ and WSe₂, as AbA CaC BcB", "r²SCAN+rVV10": 1.242, "LDA": 0.982, "HSE06": 1.63}], "agreement": {"margin": 0.01, "all methods": {"on_each_member's_sign": {"agree": 9, "disagree": 0}, "on_each_pair's_order": {"agree": 17, "disagree": 3, "too_close_to_tell": 16}}, "LDA against r²SCAN+rVV10": {"on_each_member's_sign": {"agree": 9, "disagree": 0}, "on_each_pair's_order": {"agree": 25, "disagree": 0, "too_close_to_tell": 11}, "mean_difference": -0.254, "mean_absolute_difference_as_percent_of_the_mean_size": 21.0, "mean_absolute_difference_in_changes_between_members_as_percent_of_their_mean_size": 26.3}, "HSE06 against r²SCAN+rVV10": {"on_each_member's_sign": {"agree": 9, "disagree": 0}, "on_each_pair's_order": {"agree": 20, "disagree": 0, "too_close_to_tell": 16}, "mean_difference": 0.398, "mean_absolute_difference_as_percent_of_the_mean_size": 32.9, "mean_absolute_difference_in_changes_between_members_as_percent_of_their_mean_size": 69.5}}}]}